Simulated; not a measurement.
{"formula": "Tl2PbI4", "space_group": "C2/m", "property": "spin–orbit splittings at the band edges", "method": {"name": "r²SCAN with spin–orbit coupling", "program": "dft", "known_error": "In our tests on 11 semiconductors with no atom heavier than tellurium, r²SCAN's split-off energies were typically 5% under the measured ones (in Carrier and Wei, arXiv:cond-mat/0403409), while its gaps are usually too narrow, and its spin splittings have had only one test against measurement (Sakano et al., arXiv:1205.3005)."}, "notes": ["The bands, and so the gap, were made self-consistent with spin–orbit coupling, with no atom moved.", "The crystal has an inversion, which with time reversal keeps every level twofold, so no band's spins are split.", "Coordinates of k are in the reciprocal axes of the conventional cell.", "The remaining notes are on the crystal's structure and ground state.", "Without spin–orbit coupling, the gap in r²SCAN+rVV10 of a halide of Tl or Pb is typically about 10% too narrow.", "With spin–orbit coupling a gap in r²SCAN+rVV10 is usually too narrow, so it needn't be nearer the real one than the gap without."], "caution": "The crystal's structure or ground state is in some doubt; see the notes after the results.", "values": {"r²SCAN_gap_without_the_coupling_eV": 2.11, "r²SCAN_gap_with_the_coupling_eV": 1.55, "valence_top_at": "zone-boundary point k = (1, 0, −0.5)", "conduction_bottom_at": "zone-boundary point k = (1, 0, −0.5)", "valence_spin_splitting_meV": 0, "valence_spin_splitting_coefficient_α_eV_Å": 0, "conduction_spin_splitting_meV": 0, "conduction_spin_splitting_coefficient_α_eV_Å": 0}, "structure": {"cell": {"a": 14.821, "b": 4.631, "c": 9.834, "beta": 121.97}, "sites": [["Tl", "4i", 0.3734, 0, 0.3161], ["Pb", "2a", 0, 0, 0], ["I", "4i", 0.0723, 0, 0.3686], ["I", "4i", 0.3281, 0, 0.9217]], "relaxed_in": "r²SCAN+rVV10", "starting_structure": "a calculated one from the Alexandria database"}, "ground_state": {"method": "r²SCAN+rVV10", "program": "dft", "energy_above_hull_meV_per_atom": 22, "magnetic_order": "none"}, "notes_on_the_results": {"notes": ["Without the coupling, neither edge is a threefold level that lies clear of the other bands, so no split-off energy is given.", "The remaining notes are on the crystal's structure and ground state.", "The crystal's relaxation moved far from the starting structure."]}, "run_times": {"this_property": ["r²SCAN single point, 2 runs (7 atoms): 13 s (36 k-points) and 26 s (144 k-points) on 4 vCPUs (Intel Xeon).", "r²SCAN single point with band energies, 2 runs (7 atoms, 36 k-points): 17 s (bands at 18 k-points) and 34 s (bands at 87 k-points) on 4 vCPUs (Intel Xeon).", "r²SCAN+SOC single point with band energies (7 atoms, 36 k-points, with a search for the band edges over many further k-points): 8 s on 16 vCPUs (AMD EPYC).", "Together these used 8.1 vCPU-minutes."]}}